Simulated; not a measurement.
{"formula": "Ag3AuS2", "space_group": "R32", "property": "band gap under pressure", "method": {"name": "r²SCAN, from cells of slightly less and more volume with the shape and atoms relaxed, at 0 K", "program": "dft", "known_error": "In our tests of r²SCAN on nine mostly stiff crystals without moments, the gap's dE/d ln V was on average 1.0 eV from the measured one and its dE/dP 7 meV per GPa, though a soft crystal's error per GPa can be many times that."}, "notes": ["The slopes leave out spin–orbit coupling, which can change them.", "The remaining notes are on the crystal's structure and ground state.", "r²SCAN puts Cu's and Ag's filled d levels too high, so such a compound's gap is typically 0.6 to 1.1 eV too narrow, and can close."], "values": {"gap_slope_with_pressure_meV_per_GPa": -25.0, "gap_slope_with_log_volume_eV": 1.17, "least_direct_gap_slope_with_log_volume_eV": -1.01, "hydrostatic_bulk_modulus_GPa": 46.6}, "structure": {"cell": {"a": 7.601, "c": 8.554}, "sites": [["Ag", "9d", 0.6073, 0, 0], ["Au", "3a", 0, 0, 0], ["S", "6c", 0, 0, 0.2686]], "relaxed_in": "r²SCAN", "starting_structure": "a calculated one from the Alexandria database"}, "ground_state": {"method": "r²SCAN", "program": "dft", "energy_above_hull_meV_per_atom": 21, "band_gap_eV": 1.4, "band_gap_with_spin_orbit_eV": 1.38, "magnetic_order": "none"}, "notes_on_the_results": {"notes": ["With 2% less and more volume (steps of 0.02 in ln V), and the shape and atoms relaxed, the pressure changes by +1.01 and −0.86 GPa, which is a bulk modulus of 46.6 GPa. Each 1% of volume changes a by 0.25% and c by 0.50%.", "The r²SCAN gap changes by −20 meV when squeezed and by +26 meV when stretched, so dE/d ln V is 1.17 eV and dE/dP is −25.0 meV per GPa.", "The least direct gap changes by +22 meV when squeezed and by −19 meV when stretched, so its dE/d ln V is −1.01 eV and its dE/dP is 21.7 meV per GPa.", "The remaining notes are on the crystal's structure and ground state.", "Another structure of this formula, one from the Materials Project in space group I4_132, lies 15 meV per atom below the crystal."]}, "run_times": {"this_property": ["r²SCAN relaxation in a fixed cell, 7 runs (6 atoms, 7×7×7 k-mesh): from 14 s (1 step) to 32 s (4 steps) on 4 vCPUs (AMD EPYC), summing to 2.8 min.", "r²SCAN single point with band energies, 3 runs (6 atoms, 80 k-points, bands at 27 k-points): 10 s each on 4 vCPUs (AMD EPYC), summing to 30 s.", "Together these used 13 vCPU-minutes."]}}